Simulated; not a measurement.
{"material": "amorphous SiO₂/largely crystalline HfO₂ with an oxide layer of 50% Lu and 50% Nb, at 3.6×10¹⁴ cations/cm²", "family": "thinner and thicker dipole layers between amorphous silica and largely crystalline hafnia", "design": {"dopant": "Lu", "codopant": "Nb", "share": 50, "cations": 4}, "added_cations_1e14_per_cm2": {"Lu": 1.81, "Nb": 1.81}, "method": "Learned potentials made this structure. NEP89 quenched the two films, and PET-MAD relaxed them, and then, with every mass set to 25 u, melted the middle of the stack at 5000 K, held it at 3200 K for 4.5 ps, cooled it to 1400 K in 9 ps and then to 100 K, and relaxed it. r²SCAN at 500 eV (PAW, Γ point, dipole correction) then relaxed it for up to 12 steps, towards 0.12 eV/Å. Atoms tagged 0 stayed where the potentials put them, and those tagged 2 moved as one body. The undoped stacks' and crystalline oxides' values were calculated beforehand in the DFT code, with the same PAW files. A threshold shift is the vacuum step of a blank, which is the same stack with a layer of HfO₂, less this stack's. The blank's layer has as many cations as this one. What HSE06 adds to the blank is taken from a blank with eight. No cell was tested for whether bonds still join the silica to the hafnia.", "check_against_measurements": "At this dose the method failed its check. With La, Al and Y, mean shifts from the blank were 0.165 V off, where predicting no shift gives 0.166, though the three came out in the measured order. From the stack with no layer, which wasn't the check's zero, they were 0.05 V off. The measured values were interpolated or scaled from other doses, and the other elements and quantities are unchecked at this one. No measured shift was compared for Lu. No measured shift was compared for Nb.", "limits": "There is no silicon channel, gate metal or fixed charge, and the layer was put at the interface by hand. The potentials have no explicit long-range electrostatics. PET-MAD's energies favour large dipoles more than r²SCAN's do, so it probably exaggerates differences between layers. The slab's free faces can set its gap. The melt's height is fixed by an assumed volume for each oxide, which the added thickness mostly repeats.", "note": "This is one small glass. Its step scatters from glass to glass by 0.6 to 1.2 V, depending on the layer, so only the mean of many is a prediction. A state's shares are as the DFT code divides it among the atoms, and another division would give other shares.", "zero_of_the_shifts": "The blank only adds HfO₂ to HfO₂, which should shift nothing, yet its vacuum step lies 0.21 ± 0.05 V from that of the stack with no layer, for an unknown cause. So the zero of these shifts is unsure by about that much, and those from the blank were mostly more negative than the measured ones. This layer's mean shift is negative from the blank and positive from the stack with no layer, so the calculation doesn't show which way it moves a threshold.", "threshold_shift_of_all_cells_V": {"mean": -0.045, "standard_error": 0.076, "cells": 127, "mean_from_the_stack_with_no_layer": 0.175}, "r2SCAN": {"vacuum_step_hafnia_less_silica_eV": -1.548, "slab_gap_eV": 3.971, "highest_filled_state_shares": {"O": 0.92, "Si": 0.03, "Hf": 0.0, "Nb": 0.0, "Lu": 0.04}, "lowest_empty_state_shares": {"O": 0.35, "Si": 0.0, "Hf": 0.19, "Nb": 0.44, "Lu": 0.01}, "threshold_shift_V": 0.3, "largest_force_left_eV_per_angstrom": 0.087, "dopants": {"Lu": {"effective_coordination_number": 5.23, "oxygen_bond_angstrom": 2.209, "share_of_its_oxygens_on_Si": 0.67, "share_of_its_oxygens_on_Hf": 0.25}, "Nb": {"effective_coordination_number": 4.05, "oxygen_bond_angstrom": 1.877, "share_of_its_oxygens_on_Si": 0.3, "share_of_its_oxygens_on_Hf": 0.5}}, "Si_O_Si_bridges": 42, "oxygens_on_one_Si": 12, "O_O_bonds": 0}, "structure_from_the_learned_potentials": {"cell_angstrom": [10.5, 10.5, 28.0], "elements": "O O O O O O O O O O Si O O Si O Si O Si Si Si O O Si O Si Si O O O O O O O O O Si Si Si Si O O O O Si Si Si Si O O O O O O Si O Si Si Si O Si Si O O O Si O O O O O O O Hf O O Hf O O O Hf Hf O Hf O Hf Hf Hf Hf O Hf O O Hf O O O Hf Hf Hf O O O O O O O O O O O O Hf Hf O Hf Hf O O O Hf O O Hf O O O O O Hf O O O O O O Hf O O Hf O O O O Hf O O O Nb O O Lu Nb Lu O O O", "tags": "000000101001100110010111001110000001011111110011010100101011101010111111111211222211112211212122112222211112221211221211111121212122122122112222111111111111", "positions_angstrom": [[5.554, 1.892, 6.294], [6.562, 4.452, 5.786], [10.26, 9.547, 7.731], [0.335, 1.472, 8.85], [4.855, 10.169, 7.658], [3.696, 0.195, 5.318], [7.208, 3.885, 12.175], [0.95, 10.071, 5.404], [9.538, 8.361, 12.475], [6.982, 8.707, 7.759], [5.445, 3.518, 6.588], [6.064, 6.321, 15.902], [4.864, 2.146, 13.116], [2.313, 3.588, 6.222], [0.058, 5.784, 7.997], [3.422, 7.597, 9.647], [1.529, 5.977, 12.716], [0.138, 5.9, 6.382], [1.889, 1.726, 8.454], [5.472, 6.033, 14.416], [4.656, 7.613, 8.563], [2.109, 7.156, 8.814], [8.527, 9.322, 13.331], [8.034, 3.71, 9.611], [2.177, 0.62, 5.778], [10.296, 10.442, 9.06], [7.628, 1.603, 11.268], [2.085, 0.057, 12.041], [9.707, 3.331, 11.75], [8.821, 9.131, 5.701], [3.919, 3.954, 6.13], [5.776, 3.847, 8.178], [0.394, 7.495, 6.032], [2.238, 0.575, 7.386], [6.264, 9.827, 5.518], [1.997, 9.992, 13.539], [7.304, 8.705, 6.146], [4.064, 3.51, 13.525], [0.898, 6.193, 9.317], [7.999, 8.079, 10.395], [8.836, 10.392, 9.782], [6.432, 5.572, 10.323], [3.38, 9.135, 10.177], [2.546, 5.474, 11.567], [7.601, 5.665, 6.228], [6.919, 4.729, 8.982], [7.577, 9.669, 10.56], [3.59, 9.928, 13.94], [7.612, 5.646, 7.85], [3.557, 6.6, 10.928], [9.173, 5.46, 5.781], [3.092, 2.855, 14.674], [2.057, 3.175, 7.769], [10.387, 9.056, 6.188], [0.905, 9.74, 9.983], [5.102, 0.3, 6.174], [7.049, 5.476, 11.853], [5.566, 8.991, 8.524], [1.593, 5.042, 10.269], [2.321, 10.32, 10.49], [8.27, 3.048, 11.089], [7.103, 7.134, 5.691], [6.356, 6.308, 13.037], [1.957, 2.213, 5.355], [9.194, 7.408, 11.211], [1.336, 4.87, 5.872], [6.094, 9.705, 9.9], [8.643, 5.983, 11.816], [3.41, 4.254, 12.228], [10.445, 7.046, 10.298], [2.717, 1.251, 9.784], [7.342, 9.75, 12.226], [6.443, 10.027, 18.675], [1.346, 0.679, 14.408], [9.966, 4.565, 17.127], [1.293, 7.254, 21.15], [4.103, 6.821, 14.136], [8.229, 6.614, 18.787], [8.293, 5.888, 22.626], [10.043, 4.589, 22.255], [4.796, 2.005, 21.153], [4.796, 5.886, 22.622], [10.26, 6.161, 18.392], [8.367, 2.137, 19.07], [1.363, 3.772, 16.455], [8.602, 8.709, 16.693], [6.541, 9.838, 22.252], [6.546, 4.592, 22.253], [1.655, 4.96, 18.202], [6.304, 6.373, 17.921], [6.542, 8.365, 20.86], [3.482, 0.631, 16.482], [1.292, 2.003, 21.154], [1.304, 7.339, 19.099], [1.292, 8.694, 22.675], [8.291, 0.636, 22.629], [2.31, 7.089, 14.798], [2.934, 8.357, 18.384], [10.041, 9.84, 22.253], [3.044, 3.115, 20.869], [10.044, 3.115, 20.867], [8.29, 8.695, 22.672], [4.797, 3.445, 22.679], [9.7, 10.362, 16.45], [1.557, 10.02, 18.328], [5.2, 4.664, 18.472], [4.632, 2.259, 19.149], [4.79, 0.636, 22.625], [10.043, 8.365, 20.863], [3.043, 8.366, 20.863], [1.361, 8.574, 13.873], [8.293, 7.253, 21.148], [3.348, 4.2, 18.951], [0.205, 2.029, 16.918], [4.792, 7.254, 21.148], [3.044, 4.589, 22.255], [1.318, 1.916, 19.151], [1.294, 5.884, 22.623], [9.038, 0.334, 13.635], [6.594, 2.862, 18.471], [5.898, 0.626, 14.916], [2.833, 7.801, 16.565], [10.112, 1.296, 15.06], [4.678, 7.216, 18.957], [8.294, 3.446, 22.679], [7.296, 4.264, 17.177], [10.04, 5.836, 20.667], [6.39, 1.126, 17.6], [8.293, 2.003, 21.155], [2.988, 2.981, 17.419], [1.293, 3.443, 22.682], [3.036, 0.587, 20.668], [6.671, 8.428, 17.469], [3.043, 5.838, 20.669], [10.039, 0.587, 20.67], [3.026, 1.011, 18.378], [4.793, 8.694, 22.676], [6.54, 0.588, 20.669], [10.222, 0.656, 18.397], [4.353, 9.885, 18.7], [1.29, 0.635, 22.627], [6.545, 5.837, 20.665], [6.546, 3.116, 20.866], [3.042, 9.841, 22.253], [1.527, 5.391, 15.333], [8.664, 5.292, 14.53], [0.002, 3.346, 14.785], [8.641, 4.053, 15.812], [8.53, 9.84, 18.578], [10.032, 7.421, 16.917], [6.994, 1.574, 13.288], [4.146, 0.984, 14.814], [10.288, 4.767, 13.141], [8.129, 8.662, 14.736], [8.155, 2.4, 15.045], [5.148, 4.433, 14.309]]}, "structure_after_r2SCAN": {"cell_angstrom": [10.5, 10.5, 28.0], "elements": "O O O O O O O O O O Si O O Si O Si O Si Si Si O O Si O Si Si O O O O O O O O O Si Si Si Si O O O O Si Si Si Si O O O O O O Si O Si Si Si O Si Si O O O Si O O O O O O O Hf O O Hf O O O Hf Hf O Hf O Hf Hf Hf Hf O Hf O O Hf O O O Hf Hf Hf O O O O O O O O O O O O Hf Hf O Hf Hf O O O Hf O O Hf O O O O O Hf O O O O O O Hf O O Hf O O O O Hf O O O Nb O O Lu Nb Lu O O O", "tags": "000000101001100110010111001110000001011111110011010100101011101010111111111211222211112211212122112222211112221211221211111121212122122122112222111111111111", "positions_angstrom": [[5.554, 1.892, 6.294], [6.562, 4.452, 5.786], [10.26, 9.547, 7.731], [0.335, 1.472, 8.85], [4.855, 10.169, 7.658], [3.696, 0.195, 5.318], [7.298, 3.841, 12.132], [0.95, 10.071, 5.404], [9.534, 8.306, 12.425], [6.982, 8.707, 7.759], [5.445, 3.518, 6.588], [6.102, 6.342, 15.769], [4.933, 2.141, 13.023], [2.313, 3.588, 6.222], [0.058, 5.784, 7.997], [3.425, 7.61, 9.635], [1.592, 5.965, 12.644], [0.138, 5.9, 6.382], [1.889, 1.726, 8.454], [5.5, 6.039, 14.298], [4.656, 7.613, 8.563], [2.124, 7.17, 8.784], [8.558, 9.289, 13.28], [8.052, 3.705, 9.558], [2.177, 0.62, 5.778], [10.296, 10.442, 9.06], [7.6, 1.564, 11.158], [2.09, 0.153, 12.008], [9.757, 3.209, 11.621], [8.821, 9.131, 5.701], [3.919, 3.954, 6.13], [5.776, 3.847, 8.178], [0.394, 7.495, 6.032], [2.238, 0.575, 7.386], [6.264, 9.827, 5.518], [2.027, 9.98, 13.462], [7.304, 8.705, 6.146], [4.097, 3.483, 13.434], [0.921, 6.207, 9.288], [7.99, 8.052, 10.352], [8.84, 10.36, 9.767], [6.422, 5.538, 10.32], [3.375, 9.132, 10.201], [2.595, 5.447, 11.492], [7.601, 5.665, 6.228], [6.919, 4.729, 8.982], [7.578, 9.648, 10.535], [3.627, 9.843, 13.814], [7.612, 5.646, 7.85], [3.595, 6.578, 10.876], [9.173, 5.46, 5.781], [3.12, 2.814, 14.556], [2.057, 3.175, 7.769], [10.387, 9.056, 6.188], [0.913, 9.755, 9.981], [5.102, 0.3, 6.174], [7.116, 5.426, 11.807], [5.566, 8.991, 8.524], [1.603, 5.034, 10.221], [2.33, 10.34, 10.471], [8.296, 2.984, 10.996], [7.103, 7.134, 5.691], [6.458, 6.29, 12.978], [1.957, 2.213, 5.355], [9.205, 7.39, 11.142], [1.336, 4.87, 5.872], [6.087, 9.693, 9.903], [8.705, 5.92, 11.686], [3.438, 4.204, 12.124], [10.49, 7.081, 10.265], [2.743, 1.261, 9.76], [7.356, 9.717, 12.2], [6.534, 10.083, 18.491], [1.442, 0.647, 14.398], [10.092, 4.601, 16.943], [1.406, 7.324, 20.952], [4.155, 6.842, 13.967], [8.363, 6.724, 18.552], [8.406, 5.958, 22.428], [10.156, 4.659, 22.057], [4.908, 2.075, 20.955], [4.908, 5.955, 22.424], [10.414, 6.186, 18.194], [8.464, 2.216, 18.884], [1.48, 3.762, 16.285], [8.737, 8.692, 16.628], [6.654, 9.908, 22.054], [6.659, 4.662, 22.055], [1.772, 4.994, 18.026], [6.397, 6.438, 17.76], [6.654, 8.435, 20.662], [3.582, 0.611, 16.336], [1.405, 2.073, 20.956], [1.429, 7.389, 18.905], [1.405, 8.764, 22.477], [8.404, 0.706, 22.431], [2.362, 7.103, 14.634], [3.041, 8.416, 18.181], [10.154, 9.909, 22.055], [3.157, 3.185, 20.67], [10.156, 3.185, 20.669], [8.403, 8.765, 22.474], [4.909, 3.515, 22.481], [9.828, 10.341, 16.32], [1.671, 10.078, 18.158], [5.313, 4.72, 18.295], [4.753, 2.314, 18.963], [4.902, 0.706, 22.427], [10.156, 8.435, 20.665], [3.156, 8.436, 20.665], [1.352, 8.57, 13.726], [8.405, 7.323, 20.95], [3.459, 4.26, 18.766], [0.211, 2.08, 16.768], [4.905, 7.324, 20.95], [3.157, 4.659, 22.057], [1.427, 1.985, 18.954], [1.407, 5.954, 22.425], [9.121, 0.292, 13.522], [6.7, 2.917, 18.272], [5.947, 0.528, 14.754], [2.93, 7.852, 16.375], [10.176, 1.281, 14.935], [4.772, 7.272, 18.772], [8.407, 3.516, 22.481], [7.42, 4.308, 16.991], [10.153, 5.906, 20.469], [6.506, 1.183, 17.406], [8.406, 2.072, 20.957], [3.112, 3.015, 17.255], [1.405, 3.513, 22.484], [3.148, 0.657, 20.47], [6.756, 8.481, 17.306], [3.156, 5.908, 20.47], [10.152, 0.657, 20.472], [3.148, 1.068, 18.208], [4.906, 8.763, 22.478], [6.653, 0.657, 20.47], [10.342, 0.684, 18.229], [4.469, 9.944, 18.541], [1.403, 0.705, 22.429], [6.658, 5.907, 20.467], [6.659, 3.186, 20.668], [3.154, 9.91, 22.055], [1.694, 5.382, 15.227], [8.782, 5.296, 14.378], [0.101, 3.338, 14.616], [8.772, 4.052, 15.652], [8.628, 9.886, 18.435], [10.214, 7.426, 16.71], [7.062, 1.539, 13.21], [4.201, 0.92, 14.648], [10.345, 4.706, 12.941], [8.182, 8.656, 14.697], [8.237, 2.392, 14.908], [5.155, 4.442, 14.208]]}, "run_times": ["melt and quench of 2 cells with the learned potential PET-MAD, 64 runs (156 atoms): 2,317 to 8,830 s each on 4 vCPUs (AMD EPYC, Intel Xeon).", "r²SCAN relaxation, 128 runs (156 atoms): 82 to 700 s each on 16 vCPUs (AMD EPYC, Intel Xeon).", "HSE06 single point, 4 runs (156 atoms): 394 to 645 s each on 16 vCPUs (AMD EPYC, Intel Xeon)."]}